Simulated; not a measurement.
{"material": "Pm-3m YbIn(110) on I4/mcm Mo₂B(101)", "family": "joints between two conductors", "design": {"substrate": "Mo2B", "film": "YbIn", "fit": 1}, "method": "One abrupt interface between two stoichiometric slabs in vacuum, at 0 K, with the film strained to the substrate. Indices are on the axes of each space group's standard setting. Each crystal was relaxed beforehand in r²SCAN+rVV10 in VASP. The learned potential PET-MAD ranked its faces and endings, and with D3 chose the arrangement, and but for magnetic metals and some other magnets set the film's thinning and inner displacements and each slab's far face, which DFT holds as they are. r²SCAN+rVV10 in our DFT code (PAW, 480 eV, dipole correction) relaxed up to 6 Å on each side of the interface, and the same atoms of each slab alone, for up to three pairs of endings. The values are those of the pair with the highest work of separation less the cost of its two cuts, which is the potential's less what the bare slabs gain in DFT.", "check_against_measurements": {"summary": "The works were compared with published values for 30 pairs. The 6 pairs of solid elements, whose values rest on estimated surface energies, were 0.27 J/m² off (root mean square), but the 24 of a metal on a carbide, nitride or boride, mostly measured as liquid drops and then raised by 28% (the median by which the solid metals' calculated surface energies exceed their liquids' measured surface tensions), were 1.3 J/m² too high on average, and their differences hardly beat predicting none (1.15 against 1.26 J/m²). The work functions of 41 faces, nearly all of elements, were 0.31 eV off, and 0.11 eV too low on average. Works between other compounds, and the distance, are unchecked. About a fifth of the library was added after this comparison: most of its magnets, ordered alloys and semimetals, every crystal of over 24 atoms, and those with Pr, Nd or a noble gas.", "properties": {"work of separation": {"bar": "missed, with an error in a change of 1.18 J/m², against a bar of 0.45 and 1.44 for predicting no change", "least_change_taken_as_resolved": "1.45 J/m²"}, "contact potential": {"bar": "missed, with an error in a change of 0.41 eV, against a bar of 0.30 and 0.82 for predicting no change", "least_change_taken_as_resolved": "0.45 eV"}}}, "warnings": ["Nothing tests how far the two crystals would react in time, or whether this interface could be grown. Other faces, endings or oxygen contents can give very different values."], "substrate": {"formula": "Mo2B", "space_group": "I4/mcm", "lattice_lengths_A": [5.533, 5.533, 4.753], "face": "(101)", "cells_in_the_ending": 1, "outer_planes_before_relaxing": "MoB, Mo at 0.6 Å, MoB at 1.9 Å, Mo at 2.4 Å", "on_the_relaxed_bare_face": "each element's outermost atom lies at a depth of 0.0 Å for Mo and 0.3 Å for B", "bare_work_function_eV": 4.09}, "film": {"formula": "YbIn", "space_group": "Pm-3m", "lattice_lengths_A": [3.741, 3.741, 3.741], "face": "(110)", "cells_in_the_ending": 1, "outer_planes_before_relaxing": "YbIn, YbIn at 2.6 Å", "on_the_relaxed_bare_face": "each element's outermost atom lies at a depth of 0.0 Å for In and 0.0 Å for Yb", "note": "The lattice lengths are the unstrained crystal's, and the bare levels the strained film's.", "bare_work_function_eV": 3.73}, "fit": "2 cells of YbIn(110) on 2 of Mo₂B(101), with [1-10] along [010], in 40.4 Å² and 62 atoms; the film is strained by +4.6% and −2.5% in the plane and +0.9% along its normal", "values": {"work_of_separation_J_per_m2": 3.06, "shortest_distance_across_A": 2.6, "contact_potential_eV": -0.36}, "standard_errors": {}, "definitions": {"work_of_separation_J_per_m2": "The energy to part the interface into two relaxed slabs, with the film still strained.", "shortest_distance_across_A": "The shortest distance between an atom of the substrate and one of the film.", "contact_potential_eV": "The film's work function less the substrate's, on the bare faces that join."}, "search": ["the learned potential PET-MAD, with D3's dispersion, relaxed 32 placings, and has a work of separation of 2.64 J/m² for this one", "Mo₂B ends, before relaxing and in one cell of its face, in MoB, Mo at 0.6 Å, MoB at 1.9 Å, Mo at 2.4 Å", "YbIn ends, before relaxing and in one cell of its face, in YbIn, YbIn at 2.6 Å", "the potential has no spin, and was given Ca in place of Yb"], "other_endings": [], "bonding": "shortest distance across 2.60 Å (Yb–B, the film's atom first); contacts within 1.17 times their covalent radii and 0.7 Å of both atoms' shortest: Yb–B 5.0 per nm² at 2.60–2.89 Å, In–Mo 12.4 per nm² at 2.85–3.43 Å, Yb–Mo 14.9 per nm² at 2.88–3.46 Å", "structure": {"cell_A": [[-3.344, 4.409, 0.0], [-5.812, -4.409, 0.0], [0.0, 0.0, 38.4]], "symbols": "Mo B Mo Mo B Mo Mo B Mo Mo B Mo Mo B Mo Mo B Mo Mo B Mo Mo B Mo Mo B Mo Mo B Mo Mo B Mo Mo B Mo Mo B Mo Mo B Mo Yb In Yb In Yb In Yb In Yb In Yb In Yb In Yb In Yb In Yb In", "substrate_atoms": 42, "positions_from_the_learned_potential_A": [[-8.1, -0.52, 7.07], [-2.54, 1.58, 7.37], [-5.97, -2.18, 7.51], [-1.28, 0.14, 8.69], [-3.52, 0.85, 8.89], [-2.45, 2.87, 9.32], [-6.01, -2.28, 10.49], [-4.91, -0.24, 10.87], [-2.58, 0.37, 11.08], [-2.55, 2.72, 12.3], [-6.07, -1.13, 12.59], [-6.15, -3.49, 12.88], [-2.65, 0.32, 14.11], [-7.25, -2.01, 14.33], [-4.99, -1.51, 14.69], [-6.32, -3.55, 15.87], [-2.85, 1.34, 16.3], [-7.39, -1.01, 16.49], [-5.14, -1.47, 17.71], [-3.83, 0.58, 17.79], [-1.53, 0.99, 18.17], [-3.53, -0.52, 7.07], [-3.77, -2.83, 7.37], [-4.74, 2.23, 7.51], [-5.86, 0.14, 8.69], [-4.75, -3.56, 8.89], [-3.68, -1.54, 9.32], [-4.78, 2.12, 10.49], [-0.34, -0.24, 10.87], [-7.16, 0.37, 11.08], [-3.78, -1.69, 12.3], [-4.84, 3.28, 12.59], [-4.92, 0.92, 12.88], [-7.23, 0.32, 14.12], [-2.67, -2.0, 14.31], [-3.75, 2.9, 14.69], [-5.08, 0.86, 15.83], [-4.09, -3.05, 16.32], [-2.8, -1.0, 16.47], [-3.89, 2.84, 17.73], [-5.05, -3.83, 17.8], [-6.14, 1.08, 18.14], [-4.63, 0.15, 31.33], [-4.41, -3.16, 31.27], [-2.97, -2.03, 28.5], [-6.1, -0.93, 28.58], [-4.64, 0.17, 25.79], [-4.42, -3.14, 25.79], [-3.33, -1.67, 23.06], [-6.57, -0.51, 23.23], [-4.61, 0.51, 20.61], [-4.73, -2.65, 20.23], [-7.54, -2.05, 31.33], [-1.51, -0.95, 31.27], [-5.88, -4.24, 28.5], [-3.19, 1.28, 28.58], [-7.55, -2.03, 25.79], [-1.52, -0.93, 25.79], [-0.53, 0.66, 22.85], [-3.49, 1.94, 23.22], [-7.75, -1.3, 20.24], [-1.94, -0.97, 20.15]], "relaxed_positions_A": [[-8.1, -0.52, 7.07], [-2.54, 1.58, 7.37], [-5.97, -2.18, 7.51], [-1.28, 0.14, 8.69], [-3.52, 0.85, 8.89], [-2.45, 2.87, 9.32], [-6.01, -2.28, 10.49], [-4.91, -0.24, 10.87], [-2.58, 0.37, 11.08], [-2.55, 2.72, 12.3], [-6.07, -1.13, 12.59], [-6.15, -3.49, 12.88], [-2.63, 0.32, 14.13], [-7.24, -2.01, 14.33], [-4.97, -1.53, 14.7], [-6.27, -3.54, 15.87], [-2.8, 1.36, 16.32], [-7.34, -0.99, 16.52], [-5.09, -1.48, 17.69], [-3.82, 0.59, 17.77], [-1.53, 0.92, 18.21], [-3.53, -0.52, 7.07], [-3.77, -2.83, 7.37], [-4.74, 2.23, 7.51], [-5.86, 0.14, 8.69], [-4.75, -3.56, 8.89], [-3.68, -1.54, 9.32], [-4.78, 2.12, 10.49], [-0.34, -0.24, 10.87], [-7.16, 0.37, 11.08], [-3.78, -1.69, 12.3], [-4.84, 3.28, 12.59], [-4.92, 0.92, 12.88], [-7.21, 0.31, 14.13], [-2.66, -2.01, 14.31], [-3.73, 2.89, 14.7], [-5.03, 0.87, 15.84], [-4.05, -3.07, 16.31], [-2.78, -0.98, 16.48], [-3.85, 2.88, 17.73], [-5.04, -3.85, 17.83], [-6.13, 1.11, 18.15], [-4.66, 0.42, 31.15], [-4.44, -2.89, 31.09], [-3.0, -1.77, 28.32], [-6.13, -0.66, 28.4], [-4.67, 0.44, 25.61], [-4.46, -2.87, 25.61], [-3.23, -1.59, 22.98], [-6.34, -0.45, 22.95], [-4.29, 0.47, 20.33], [-4.67, -2.62, 20.28], [-7.57, -1.78, 31.15], [-1.54, -0.69, 31.09], [-5.91, -3.97, 28.32], [-3.22, 1.54, 28.4], [-7.58, -1.77, 25.61], [-1.55, -0.67, 25.61], [-0.37, 0.69, 22.86], [-3.39, 1.91, 22.96], [-7.55, -1.2, 19.96], [-1.59, -0.96, 20.35]], "largest_force_eV_per_A": 0.018}, "run_times": ["structure search with the learned potential PET-MAD and D3 (62 atoms): 153 s on 16 vCPUs (AMD EPYC).", "r²SCAN+rVV10 relaxation of a slab in our DFT code, 2 runs (20 to 62 atoms): 136 to 1,307 s each on 16 vCPUs (AMD EPYC).", "r²SCAN+rVV10 single point of a slab in our DFT code, 2 runs (20 to 62 atoms): 176 to 1,221 s each on 16 vCPUs (AMD EPYC, Intel Xeon).", "r²SCAN+rVV10 relaxation of a slab in our DFT code (42 atoms): 74 s on 16 vCPUs (AMD EPYC).", "r²SCAN+rVV10 single point of a slab in our DFT code (42 atoms): 46 s on 16 vCPUs (AMD EPYC)."]}